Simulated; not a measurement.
{"material": "amorphous SiO₂/largely crystalline HfO₂ with an oxide layer of 75% Pb and 25% Sr", "family": "dipole layers between amorphous silica and largely crystalline hafnia", "design": {"dopant": "Pb", "codopant": "Sr", "share": 25}, "added_cations_1e14_per_cm2": {"Pb": 5.44, "Sr": 1.81}, "method": "Learned potentials made this structure. NEP89 quenched the two films, and PET-MAD relaxed them, and then, with every mass set to 25 u, melted the middle of the stack at 5000 K, held it at 3200 K for 4.5 ps, cooled it to 1400 K in 9 ps and then to 100 K, and relaxed it. r²SCAN at 500 eV (PAW, Γ point, dipole correction) then relaxed it for up to 12 steps, towards 0.12 eV/Å. Atoms tagged 0 stayed where the potentials put them, and those tagged 2 moved as one body. The undoped stacks' and crystalline oxides' values were calculated beforehand in the DFT code, with the same PAW files. A threshold shift is the vacuum step of a blank, which is the same stack with a layer of HfO₂, less this stack's.", "check_against_measurements": "This method missed its check: for six elements, differences between mean shifts were 0.32 V off, where 0.25 was allowed and predicting no change gives 0.44. That supports a large change's direction, and not its size. The other quantities are unchecked. No measured shift was compared for Pb. Measured with Sr alone, in other stacks: the most negative of five caps of unknown dose (Kirsch et al., Applied Physics Letters, 2008), whose shifts were 0.25 to 0.6 V in size (Sivasubramani et al., VLSI Symposium 2007).", "limits": "There is no silicon channel, gate metal or fixed charge, and the layer was put at the interface by hand. The potentials have no explicit long-range electrostatics. PET-MAD's energies favour large dipoles more than r²SCAN's do, so it probably exaggerates differences between layers. The slab's free faces can set its gap. The melt's height is fixed by an assumed volume for each oxide, which the added thickness mostly repeats.", "note": "This is one small glass. Its step scatters from glass to glass by 0.6 to 1.2 V, depending on the layer, so only the mean of many is a prediction. A state's shares are as the DFT code divides it among the atoms, and another division would give other shares.", "zero_of_the_shifts": "The blank only adds HfO₂ to HfO₂, which should shift nothing, yet its vacuum step lies 0.26 ± 0.05 V from that of the stack with no layer, for an unknown cause. So the zero of these shifts is unsure by about that much, and those from the blank were mostly more negative than the measured ones.", "threshold_shift_of_all_cells_V": {"mean": -1.01, "standard_error": 0.082, "cells": 128, "mean_from_the_stack_with_no_layer": -0.745}, "r2SCAN": {"vacuum_step_hafnia_less_silica_eV": -0.885, "slab_gap_eV": 3.44, "highest_filled_state_shares": {"Si": 0.0, "O": 0.79, "Hf": 0.04, "Pb": 0.17, "Sr": 0.0}, "lowest_empty_state_shares": {"Si": 0.01, "O": 0.43, "Hf": 0.05, "Pb": 0.49, "Sr": 0.02}, "threshold_shift_V": -1.047, "largest_force_left_eV_per_angstrom": 0.08, "dopants": {"Pb": {"effective_coordination_number": 3.36, "oxygen_bond_angstrom": 2.319, "share_of_its_oxygens_on_Si": 0.39, "share_of_its_oxygens_on_Hf": 0.61}, "Sr": {"effective_coordination_number": 5.21, "oxygen_bond_angstrom": 2.525, "share_of_its_oxygens_on_Si": 0.6, "share_of_its_oxygens_on_Hf": 0.4}}, "Si_O_Si_bridges": 44, "oxygens_on_one_Si": 8, "O_O_bonds": 0}, "structure_from_the_learned_potentials": {"cell_angstrom": [10.5, 10.5, 30.0], "elements": "Si O O O O Si Si O O O Si O Si O O Si Si O Si Si O O O O O O O Si O O Si O O O O O O O Si O Si Si O O Si O Si O O O O Si O O O O Si O O O Si O O Si O O Si O O Si Si Si O Hf Hf O O O O O O O O Hf O Hf O O O O O Hf O Hf O Hf O O O O O Hf Hf O O Hf Hf O O O O O Hf Hf O O O O Hf Hf O O O O Hf Hf O O O O Hf Hf O O Hf Hf O Hf Hf O O O Hf O Pb Sr O O Sr Pb O O Pb O Pb O Pb O O Pb", "tags": "0000010110110111001010101011001011000011011001010110110111100001101001002212221211111122212121211221211122121112221111221221121112222221122122111111111111111111", "positions_angstrom": [[2.89, 8.423, 6.046], [7.888, 6.806, 6.394], [8.286, 2.009, 7.373], [9.665, 8.575, 5.898], [4.387, 8.602, 5.471], [8.322, 1.817, 14.295], [6.776, 9.222, 8.928], [4.291, 3.695, 9.876], [0.31, 3.566, 13.151], [8.072, 8.752, 8.064], [10.143, 9.925, 12.746], [9.26, 4.405, 11.021], [1.938, 3.24, 7.113], [7.28, 0.21, 9.377], [9.345, 5.764, 13.186], [8.507, 5.656, 10.165], [1.843, 8.073, 8.587], [3.144, 2.26, 6.634], [9.936, 6.993, 12.251], [1.388, 6.0, 6.588], [6.013, 2.007, 10.801], [4.971, 0.527, 5.881], [1.201, 9.979, 13.26], [1.742, 9.541, 5.689], [6.959, 5.689, 10.487], [8.966, 5.626, 8.582], [9.253, 6.992, 10.793], [9.372, 4.208, 12.639], [0.643, 9.047, 8.046], [0.4, 2.81, 6.809], [10.071, 1.177, 10.456], [2.182, 4.626, 6.35], [2.117, 8.235, 10.178], [8.641, 1.789, 10.879], [7.006, 9.18, 5.636], [5.868, 2.868, 6.325], [1.496, 6.551, 8.119], [10.315, 5.756, 6.29], [2.439, 6.92, 11.196], [6.132, 8.598, 10.278], [8.16, 8.385, 6.469], [7.26, 0.955, 10.8], [9.08, 2.188, 15.671], [10.125, 0.452, 6.418], [8.85, 5.644, 6.959], [0.788, 1.915, 11.206], [0.329, 9.528, 6.508], [2.851, 5.848, 10.029], [4.987, 1.571, 8.385], [6.842, 1.296, 14.531], [4.668, 9.82, 12.333], [9.874, 1.693, 7.39], [10.115, 10.182, 11.12], [7.155, 10.348, 11.956], [2.157, 7.042, 5.611], [6.469, 7.883, 12.833], [6.061, 9.102, 11.9], [2.226, 3.969, 11.382], [9.654, 8.399, 13.021], [5.635, 9.435, 7.801], [4.702, 1.822, 6.792], [6.578, 3.609, 8.687], [3.113, 8.473, 7.663], [1.513, 2.885, 12.29], [9.365, 0.627, 13.581], [1.97, 3.516, 8.698], [2.789, 4.248, 9.908], [10.328, 1.296, 8.875], [8.047, 4.34, 6.495], [5.474, 2.718, 9.448], [7.188, 3.207, 7.217], [5.518, 9.542, 6.187], [3.567, 2.152, 22.702], [0.066, 0.682, 24.095], [1.854, 7.538, 18.963], [7.062, 2.151, 22.706], [5.312, 4.639, 24.471], [5.318, 7.08, 24.522], [5.606, 3.131, 16.821], [5.318, 9.888, 24.468], [7.447, 0.938, 18.596], [7.286, 3.45, 18.845], [1.872, 6.089, 20.636], [3.773, 10.051, 20.489], [6.626, 5.986, 18.57], [0.145, 5.0, 20.287], [0.064, 4.68, 22.514], [0.061, 7.403, 22.709], [0.072, 9.931, 22.51], [1.805, 3.491, 20.764], [1.819, 9.886, 24.466], [5.328, 7.37, 19.25], [3.564, 4.68, 22.516], [3.577, 4.872, 20.348], [0.065, 2.154, 22.708], [7.058, 4.905, 20.35], [1.855, 8.945, 20.786], [3.565, 7.401, 22.712], [8.813, 4.639, 24.47], [6.783, 8.803, 18.721], [7.069, 7.399, 22.703], [1.711, 2.424, 18.869], [7.095, 10.072, 20.321], [8.839, 5.973, 20.2], [1.819, 1.827, 24.518], [3.568, 0.681, 24.093], [3.042, 10.316, 17.342], [8.811, 7.084, 24.529], [3.623, 6.307, 18.806], [5.371, 0.788, 20.232], [8.816, 3.529, 20.906], [3.571, 9.926, 22.511], [7.065, 5.933, 24.099], [8.813, 3.269, 22.997], [5.38, 3.521, 20.682], [2.068, 8.528, 17.046], [0.168, 1.051, 19.244], [3.582, 3.38, 18.834], [7.064, 0.684, 24.097], [8.814, 8.519, 22.994], [4.906, 0.68, 17.419], [1.812, 4.636, 24.47], [8.819, 9.892, 24.462], [5.325, 6.058, 20.775], [8.931, 2.185, 19.408], [1.814, 8.517, 22.994], [8.734, 8.778, 20.846], [5.39, 8.739, 20.898], [3.26, 10.31, 15.341], [5.313, 1.832, 24.524], [5.314, 3.271, 22.997], [5.318, 8.517, 22.995], [1.809, 7.078, 24.524], [7.065, 9.929, 22.514], [0.06, 5.932, 24.1], [5.41, 2.36, 18.726], [10.454, 3.533, 18.8], [1.816, 3.269, 22.994], [3.562, 5.931, 24.102], [2.741, 0.742, 19.331], [8.813, 1.832, 24.524], [7.066, 4.677, 22.515], [10.394, 9.914, 20.425], [8.726, 0.77, 20.798], [2.857, 10.487, 11.456], [0.848, 1.463, 15.015], [2.015, 1.602, 17.039], [1.043, 6.744, 12.043], [4.599, 1.801, 14.89], [5.71, 5.914, 12.324], [8.288, 3.209, 13.332], [3.632, 7.137, 12.2], [8.957, 7.248, 18.305], [3.815, 8.886, 18.839], [2.478, 8.391, 14.639], [0.51, 6.121, 18.546], [6.894, 10.255, 16.777], [0.11, 8.712, 18.893], [2.519, 2.124, 13.264], [7.383, 4.278, 16.694]]}, "structure_after_r2SCAN": {"cell_angstrom": [10.5, 10.5, 30.0], "elements": "Si O O O O Si Si O O O Si O Si O O Si Si O Si Si O O O O O O O Si O O Si O O O O O O O Si O Si Si O O Si O Si O O O O Si O O O O Si O O O Si O O Si O O Si O O Si Si Si O Hf Hf O O O O O O O O Hf O Hf O O O O O Hf O Hf O Hf O O O O O Hf Hf O O Hf Hf O O O O O Hf Hf O O O O Hf Hf O O O O Hf Hf O O O O Hf Hf O O Hf Hf O Hf Hf O O O Hf O Pb Sr O O Sr Pb O O Pb O Pb O Pb O O Pb", "tags": "0000010110110111001010101011001011000011011001010110110111100001101001002212221211111122212121211221211122121112221111221221121112222221122122111111111111111111", "positions_angstrom": [[2.89, 8.423, 6.046], [7.888, 6.806, 6.394], [8.286, 2.009, 7.373], [9.665, 8.575, 5.898], [4.387, 8.602, 5.471], [8.74, 1.764, 14.217], [6.776, 9.222, 8.928], [4.305, 3.593, 9.934], [0.517, 3.548, 13.15], [8.072, 8.752, 8.064], [10.473, 9.87, 12.631], [9.414, 4.373, 11.01], [1.938, 3.24, 7.113], [7.281, 0.202, 9.384], [9.576, 5.754, 13.167], [8.645, 5.639, 10.189], [1.843, 8.073, 8.587], [3.144, 2.26, 6.634], [10.187, 6.96, 12.219], [1.388, 6.0, 6.588], [6.081, 1.979, 10.817], [4.971, 0.527, 5.881], [1.554, 9.928, 13.029], [1.742, 9.541, 5.689], [7.106, 5.665, 10.55], [8.966, 5.626, 8.582], [9.447, 6.952, 10.786], [9.596, 4.202, 12.627], [0.643, 9.047, 8.046], [0.4, 2.81, 6.809], [10.144, 1.147, 10.453], [2.182, 4.626, 6.35], [2.218, 8.212, 10.158], [8.707, 1.698, 10.939], [7.006, 9.18, 5.636], [5.868, 2.868, 6.325], [1.496, 6.551, 8.119], [10.315, 5.756, 6.29], [2.635, 6.863, 11.08], [6.18, 8.526, 10.254], [8.16, 8.385, 6.469], [7.31, 0.898, 10.827], [9.56, 2.074, 15.569], [10.125, 0.452, 6.418], [8.85, 5.644, 6.959], [0.864, 1.921, 11.158], [0.329, 9.528, 6.508], [3.003, 5.833, 9.864], [4.987, 1.571, 8.385], [7.282, 1.186, 14.437], [4.673, 9.616, 12.3], [9.874, 1.693, 7.39], [10.291, 10.125, 11.02], [7.162, 10.264, 11.948], [2.157, 7.042, 5.611], [6.558, 7.795, 12.822], [6.108, 8.99, 11.871], [2.226, 4.06, 11.318], [9.943, 8.376, 12.981], [5.635, 9.435, 7.801], [4.702, 1.822, 6.792], [6.578, 3.609, 8.687], [3.113, 8.473, 7.663], [1.651, 2.883, 12.207], [9.742, 0.59, 13.461], [1.97, 3.516, 8.698], [2.847, 4.244, 9.859], [10.328, 1.296, 8.875], [8.047, 4.34, 6.495], [5.517, 2.679, 9.464], [7.188, 3.207, 7.217], [5.518, 9.542, 6.187], [4.455, 2.078, 22.259], [0.954, 0.608, 23.652], [2.718, 7.453, 18.568], [7.951, 2.078, 22.263], [6.2, 4.565, 24.028], [6.206, 7.006, 24.079], [6.316, 3.206, 16.507], [6.207, 9.815, 24.025], [8.197, 0.906, 18.19], [8.164, 3.418, 18.402], [2.742, 5.997, 20.221], [4.644, 9.974, 20.057], [7.468, 5.909, 18.122], [1.0, 4.918, 19.853], [0.952, 4.606, 22.071], [0.949, 7.329, 22.266], [0.96, 9.857, 22.067], [2.648, 3.408, 20.35], [2.707, 9.812, 24.022], [6.199, 7.31, 18.833], [4.452, 4.606, 22.073], [4.449, 4.809, 19.924], [0.953, 2.08, 22.265], [7.951, 4.847, 19.924], [2.731, 8.838, 20.347], [4.453, 7.327, 22.269], [9.701, 4.565, 24.027], [7.694, 8.703, 18.347], [7.957, 7.325, 22.26], [2.568, 2.359, 18.478], [7.964, 10.011, 19.894], [9.705, 5.924, 19.74], [2.707, 1.754, 24.075], [4.456, 0.608, 23.65], [3.844, 10.26, 16.974], [9.699, 7.01, 24.086], [4.493, 6.242, 18.385], [6.201, 0.716, 19.83], [9.709, 3.459, 20.447], [4.459, 9.852, 22.068], [7.953, 5.859, 23.656], [9.701, 3.195, 22.554], [6.284, 3.45, 20.245], [2.918, 8.456, 16.692], [0.978, 0.957, 18.675], [4.429, 3.294, 18.483], [7.952, 0.61, 23.654], [9.702, 8.445, 22.551], [5.685, 0.645, 17.011], [2.7, 4.562, 24.027], [9.707, 9.818, 24.019], [6.208, 5.99, 20.348], [9.776, 2.124, 18.91], [2.702, 8.443, 22.551], [9.628, 8.733, 20.414], [6.256, 8.666, 20.473], [3.869, 10.329, 14.978], [6.201, 1.758, 24.081], [6.202, 3.197, 22.554], [6.206, 8.443, 22.552], [2.697, 7.004, 24.081], [7.954, 9.855, 22.07], [0.948, 5.858, 23.657], [6.305, 2.312, 18.349], [11.327, 3.469, 18.356], [2.704, 3.196, 22.551], [4.45, 5.857, 23.658], [3.49, 0.625, 18.95], [9.701, 1.758, 24.081], [7.954, 4.603, 22.072], [11.267, 9.863, 19.97], [9.607, 0.717, 20.311], [3.057, 10.635, 11.335], [1.326, 1.28, 14.939], [2.932, 1.66, 16.616], [1.28, 6.678, 11.992], [5.061, 1.966, 14.795], [5.886, 5.786, 12.354], [8.541, 3.192, 13.339], [3.9, 6.952, 12.015], [9.837, 7.189, 17.82], [4.734, 8.84, 18.389], [3.225, 8.367, 14.269], [1.386, 6.05, 18.124], [7.639, 10.182, 16.348], [0.959, 8.635, 18.465], [2.751, 2.081, 13.038], [8.069, 4.399, 16.312]]}, "run_times": ["melt and quench of 2 cells with the learned potential PET-MAD, 64 runs (160 atoms): 2,044 to 4,398 s each on 4 vCPUs (AMD EPYC, Intel Xeon).", "r²SCAN relaxation, 128 runs (160 atoms): 132 to 1,260 s each on 16 vCPUs (AMD EPYC, Intel Xeon).", "HSE06 single point, 4 runs (160 atoms): 402 to 963 s each on 16 vCPUs (AMD EPYC, Intel Xeon)."]}